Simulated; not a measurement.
{"formula": "SrTaO2N", "space_group": "Ima2", "property": "electronic permittivity and Born charges", "method": {"name": "HSE06 perturbation theory, with the ions held, on the structure from r²SCAN", "program": "dft", "known_error": "In our tests of HSE06 on 19 crystals without moments, the electronic permittivity was typically 2% from the measured one, and at worst 35% too low."}, "notes": ["The indices and the reflectance, at normal incidence, hold well below the gap and above the vibrations, and the polarisability is by Clausius and Mossotti's relation. A single permittivity is a mean over directions, and the single index and the reflectance follow from the mean electronic permittivity. The principal indices are listed lowest first, and the birefringence is their spread.", "Tensors have x along a and y in the plane of a and b, and a Born tensor is that of the atom at its site's listed position, with a row for each direction of the field. An element's sites are numbered in the structure's order.", "The values leave out spin–orbit coupling.", "The remaining notes are on the crystal's structure and ground state.", "The gap in r²SCAN is typically 20 to 30% too narrow, by our tests.", "With spin–orbit coupling a gap in r²SCAN is usually too narrow, so it needn't be nearer the real one than the gap without."], "caution": "Some of these results are doubtful; see the notes after them.", "values": {"electronic_permittivity": 6.1, "refractive_index": 2.47, "principal_refractive_indices": [2.22, 2.423, 2.741], "birefringence": 0.521, "reflectance_below_the_gap": 0.18, "electronic_polarisability_Å3_per_formula_unit": 9.84, "electronic_permittivity_tensor": [[7.51, 0, 0], [0, 5.87, 0], [0, 0, 4.93]], "born_charges_e": [{"site": "Sr", "mean": 2.47, "tensor": [[2.38, 0, 0], [0, 2.46, 0.1], [0, 0.06, 2.59]]}, {"site": "Ta", "mean": 8.31, "tensor": [[10.05, 0, 0], [0, 8.09, -0.55], [0, 0.41, 6.78]]}, {"site": "O1", "mean": -3.18, "tensor": [[-3.45, 1.17, 0], [1.78, -4.16, 0], [0, 0, -1.94]]}, {"site": "O2", "mean": -3.18, "tensor": [[-2.03, 0, 0], [0, -2.15, 1.21], [0, 0.43, -5.35]]}, {"site": "N", "mean": -4.42, "tensor": [[-6.95, 3.84, 0], [2.32, -4.24, 0], [0, 0, -2.07]]}]}, "structure": {"cell": {"a": 5.714, "b": 5.743, "c": 7.978}, "sites": [["Sr", "4b", 0.25, 0.2473, 0], ["Ta", "4b", 0.25, 0.7335, 0.2466], ["O", "4a", 0, 0, 0.2096], ["O", "4b", 0.25, 0.6975, 0.9895], ["N", "4a", 0, 0, 0.7644]], "relaxed_in": "r²SCAN", "starting_structure": "a calculated one from the Alexandria database"}, "ground_state": {"method": "r²SCAN", "program": "dft", "energy_above_hull_meV_per_atom": 0, "magnetic_order": "none"}, "notes_on_the_results": {"notes": ["Where the gap without exact exchange is narrow or closed, as it is here, HSE06's electronic permittivity can be far off.", "The structure's stability wasn't tested in HSE06. In r²SCAN a vibration at Γ is imaginary, at 125i cm⁻¹."]}, "run_times": {"this_property": ["HSE06 single point (10 atoms, 4×4×4 k-mesh): 21 s on 16 vCPUs (Intel Xeon).", "HSE06 DFPT permittivity and Born charges with their ground state (10 atoms, 4×4×4 k-mesh, 1,200-point k-mesh for the field's response in a reduced basis, 3×3×3 k-mesh for the exact exchange in that response): 12 min on 32 vCPUs (Intel Xeon).", "Together these used 6.6 vCPU-hours."]}}